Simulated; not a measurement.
{"formula": "ZnSc3N2", "space_group": "P6_3/mmc", "property": "optical response and colour of a metal", "method": {"name": "r²SCAN", "program": "dft", "known_error": "In our tests on 21 metals, its reflectance near 633 nm missed the measured one by 4 percentage points in the median, but by 19 to 28 in copper, TiN and AuAl₂, and in an earlier test by 38 in VN."}, "notes": ["The spectrum is that of independent particles, without local fields or spin–orbit coupling. The free electrons' damping isn't calculated, but taken as 0.1 eV. The transitions between bands are smeared by 0.1 eV, and their lifetimes, which would smooth peaks and dips, are left out.", "A reflectance is a flat surface's at normal incidence, and the colour is that of its mirror reflection in daylight. They and ε are means over polarisations. The film is free-standing and has that mean ε, and the sunlight is AM1.5G. The sphere is far smaller than the wavelength, and a value for a range is a mean over photon energy. The dip is the lowest clear local minimum from 390 to 750 nm, and its place is only rough.", "These are the figures of the magnetic order that is given, and can change much with that order. The plasma energy and colour can be far off if the moments are false.", "The lowest plasmon is taken as the first energy at which ε₁ rises through zero with an ε₂ under 2, or under 5 if that zero is sharp. The strongest peak of energy loss can lie far higher."], "caution": "The crystal's structure or ground state is in some doubt; see the notes after the results.", "values": {"unscreened_plasma_energy_of_free_electrons_eV": 3.12, "least_unscreened_plasma_energy_over_polarisations_eV": 1.57, "polarisation_of_plasmon_and_onset": "across c", "lowest_plasmon_eV": 2.13, "interband_onset_eV": null, "width_of_clear_window_above_plasmon_eV": 0.0, "reflectance_percent": {"450 nm": 30, "550 nm": 25, "633 nm": 49, "650 nm": 53}, "permittivity_at_633_nm": {"ε1": -2.0, "ε2": 7.5}, "dip_in_reflectance": {"wavelength_nm": 550, "reflectance_percent": 25}, "interband_ε2": {"0.5 eV": 45, "0.75 eV": 28, "1 eV": 26, "1.25 eV": 12, "1.5 eV": 11, "2 eV": 7.0, "3 eV": 5.6, "5 eV": 6.9}, "plasmonic_quality_−ε1/ε2_at_633_nm": 0.27, "colour_CIELAB": {"L*": 63, "a*": 15, "b*": 2, "C*": 15}, "sunlight_absorbed_by_an_opaque_piece_percent": 50, "daylight_through_a_10_nm_film_percent": 55, "width_of_hyperbolic_range_eV": 0.0, "absorption_of_a_small_sphere_in_water_um2_per_um3": {"400 to 700 nm": 26, "700 to 1350 nm": 8.7}, "mean_interband_ε2_from_800_to_2500_nm": 23}, "structure": {"cell": {"a": 3.192, "c": 19.443}, "sites": [["Zn", "2b", 0, 0, 0.25], ["Sc", "2a", 0, 0, 0], ["Sc", "4f", "1/3", "2/3", 0.1299], ["N", "4f", "1/3", "2/3", 0.5684]], "relaxed_in": "r²SCAN", "starting_structure": "a calculated one from the Open Quantum Materials Database"}, "ground_state": {"method": "r²SCAN", "program": "dft", "energy_above_hull_meV_per_atom": 97, "magnetic_order": "ferromagnetic", "kind_of_order_is_decided_in_this_method": false}, "notes_on_the_results": {"notes": ["The free electrons' plasma energy is 3.12 eV (3.7 across c and 1.6 along c). The plasmon is given for light polarised across c, where the crystal conducts best. With the transitions between bands, the lowest plasmon lies at 2.13 eV, where that polarisation's ε₁ rises through zero and ε₂, with the free electrons' part, is 3.0. With such a loss a zero counts only if its width is under a fifth of its energy, and this one's width is 0.34 eV. By axis, the lowest plasmons are: 2.13 eV across c and none under 8 eV (a zero at 0.21 eV is too damped) along c.", "Up to 8 eV, the mean ε₂ of the transitions between bands has local peaks of 6.8 at 4.2 eV and 8.5 at 5.2 eV. For light polarised across c, the ε₂ of the transitions between bands is already over 1 at 0.3 eV, the lowest energy that is looked at, so no onset is given. It is over 1 at the plasmon, so no clear window, in which it would stay under 1, opens there.", "Between 0.5 and 5 eV, a small sphere of it in water absorbs with its most prominent peak at 1.99 eV, where its cross-section for each volume is 40 μm² per μm³ and ε is −2.4 + 3.6i for the polarisation that absorbs most. The sphere's plasmon needs ε₁ near −3.5 and a small ε₂.", "From 0.3 eV, the lowest energy that is looked at, to 1.78 eV, ε₁ is negative for one polarisation and positive for another, and that is the widest of several such stretches. But to count as hyperbolic it has to be larger in size than ε₂ in both, and no such range is 0.05 eV wide. Within that stretch it comes nearest at 1.40 eV, where ε is −10 + 8.4i across c and 9.9 + 15i along c.", "The remaining notes are on the crystal's structure and ground state.", "DFT often gives a metal weak moments that the real one lacks, so this one's may not be real."]}, "run_times": {"this_property": ["r²SCAN single point with independent-particle optics (12 atoms, 768 k-points, 84 empty bands, spin-polarised): 11 min on 16 vCPUs (AMD EPYC)."]}}